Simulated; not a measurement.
{"series": "CH3CH2OH* + Br* → CH3CH2O* + HBr*, on the clean faces of conductors", "what_changes": "the face", "about": "These values are gathered from the members' own records, and the series may have further members that aren't given here. A pair of members is compared in the methods that have both. The methods disagree on it if two put it in opposite orders, each by more than any stated margin, and it's otherwise too close to tell if one is within that margin. Signs are counted likewise. A percentage is null where the mean size is within the margin. Agreement between methods doesn't show that they're right.", "quantities": [{"quantity": "the reaction's energy, in eV", "methods_and_checks": ["Plane-wave PAW DFT. rev-vdW-DF2 made the structures and vibrations, from starts that learned potentials proposed, and r²SCAN+rVV10, optB88-vdW and RPBE are single points on those structures. optB88-vdW is close kin to rev-vdW-DF2, so their agreement shows little, and RPBE has no dispersion, so it binds large fragments too weakly. A star marks what is adsorbed. Each fragment is alone in its cell on a clean face, where a film that grows is crowded and rough. Energies are electronic, with no zero-point energy unless they say so. Against 9 binding energies of H, O and small molecules on Ru, Rh and Ir, derived from measurements, the mean absolute error was 0.33 eV (29% of the mean size) in rev-vdW-DF2, 0.49 (43%) in r²SCAN+rVV10, 0.33 (29%) in optB88-vdW and 0.29 (25%) in RPBE. In rev-vdW-DF2, all of them were too strong. RPBE's error is mostly that of NH₃ and two alkanes, which it binds too weakly or not at all. In rev-vdW-DF2, 7 differences between them of over 0.2 eV (0.61 on average) were 25% off, and 100% had the right sign. So rev-vdW-DF2 missed our pass mark (0.2 eV and 25%, with differences under 50% off and 85% right in sign). Trends between faces are barely tested. No measured case had a halogen, a precursor or a large ligand, or was on Mo or a compound."], "members": [{"member": "Mo(110)", "rev-vdW-DF2": 0.95, "r²SCAN+rVV10": 1.06, "optB88-vdW": 0.93, "RPBE": 1.08}, {"member": "W(110)", "rev-vdW-DF2": 0.98, "r²SCAN+rVV10": 1.08, "optB88-vdW": 0.94, "RPBE": 1.09}], "agreement": {"margin": 0.05, "all methods but RPBE": {"on_each_member's_sign": {"agree": 2, "disagree": 0}, "on_each_pair's_order": {"agree": 0, "disagree": 0, "too_close_to_tell": 1}}, "all methods": {"on_each_member's_sign": {"agree": 2, "disagree": 0}, "on_each_pair's_order": {"agree": 0, "disagree": 0, "too_close_to_tell": 1}}, "r²SCAN+rVV10 against rev-vdW-DF2": {"on_each_member's_sign": {"agree": 2, "disagree": 0}, "on_each_pair's_order": {"agree": 0, "disagree": 0, "too_close_to_tell": 1}, "mean_difference": 0.105, "mean_absolute_difference_as_percent_of_the_mean_size": 10.9, "mean_absolute_difference_in_changes_between_members_as_percent_of_their_mean_size": null}, "optB88-vdW against rev-vdW-DF2": {"on_each_member's_sign": {"agree": 2, "disagree": 0}, "on_each_pair's_order": {"agree": 0, "disagree": 0, "too_close_to_tell": 1}, "mean_difference": -0.03, "mean_absolute_difference_as_percent_of_the_mean_size": 3.1, "mean_absolute_difference_in_changes_between_members_as_percent_of_their_mean_size": null}, "RPBE against rev-vdW-DF2": {"on_each_member's_sign": {"agree": 2, "disagree": 0}, "on_each_pair's_order": {"agree": 0, "disagree": 0, "too_close_to_tell": 1}, "mean_difference": 0.12, "mean_absolute_difference_as_percent_of_the_mean_size": 12.4, "mean_absolute_difference_in_changes_between_members_as_percent_of_their_mean_size": null}}}, {"quantity": "the barrier, as the rise from the reactants to the highest of them, the top and the products, in eV", "methods_and_checks": ["Plane-wave PAW DFT. rev-vdW-DF2 made the structures and vibrations, from starts that learned potentials proposed, and r²SCAN+rVV10, optB88-vdW and RPBE are single points on those structures. optB88-vdW is close kin to rev-vdW-DF2, so their agreement shows little, and RPBE has no dispersion, so it binds large fragments too weakly. A star marks what is adsorbed. Each fragment is alone in its cell on a clean face, where a film that grows is crowded and rough. Energies are electronic, with no zero-point energy unless they say so. Against 15 barriers of small molecules on Ru, Rh, Ir and NiAl, derived from measurements (three are those of functionals that match molecular beams, one of them RPBE), the mean absolute error was 0.41 eV (46% of the mean size) in rev-vdW-DF2, 0.50 (55%) in r²SCAN+rVV10, 0.35 (39%) in optB88-vdW and 0.16 (18%) in RPBE. On average rev-vdW-DF2 put the 7 from the gas 0.56 eV (77%) too low, the 5 splittings on the surface 0.29 eV (31%) too low and the 3 recombinations 0.28 eV (22%) too high. In rev-vdW-DF2, 29 differences between them of over 0.2 eV (0.87 on average) were 58% off, and 86% had the right sign. So rev-vdW-DF2 missed our pass mark (0.2 eV and 25%, with differences under 50% off and 85% right in sign). RPBE met it. Trends between faces are barely tested. No measured case had a halogen, a precursor or a large ligand, or was on Mo or a silicide."], "members": [{"member": "Mo(110)", "rev-vdW-DF2": 1.29, "r²SCAN+rVV10": 1.42, "optB88-vdW": 1.27, "RPBE": 1.45}, {"member": "W(110)", "rev-vdW-DF2": 1.3, "r²SCAN+rVV10": 1.44, "optB88-vdW": 1.24, "RPBE": 1.43}], "agreement": {"margin": 0.05, "all methods but RPBE": {"on_each_member's_sign": {"agree": 2, "disagree": 0}, "on_each_pair's_order": {"agree": 0, "disagree": 0, "too_close_to_tell": 1}}, "all methods": {"on_each_member's_sign": {"agree": 2, "disagree": 0}, "on_each_pair's_order": {"agree": 0, "disagree": 0, "too_close_to_tell": 1}}, "r²SCAN+rVV10 against rev-vdW-DF2": {"on_each_member's_sign": {"agree": 2, "disagree": 0}, "on_each_pair's_order": {"agree": 0, "disagree": 0, "too_close_to_tell": 1}, "mean_difference": 0.135, "mean_absolute_difference_as_percent_of_the_mean_size": 10.4, "mean_absolute_difference_in_changes_between_members_as_percent_of_their_mean_size": null}, "optB88-vdW against rev-vdW-DF2": {"on_each_member's_sign": {"agree": 2, "disagree": 0}, "on_each_pair's_order": {"agree": 0, "disagree": 0, "too_close_to_tell": 1}, "mean_difference": -0.04, "mean_absolute_difference_as_percent_of_the_mean_size": 3.1, "mean_absolute_difference_in_changes_between_members_as_percent_of_their_mean_size": null}, "RPBE against rev-vdW-DF2": {"on_each_member's_sign": {"agree": 2, "disagree": 0}, "on_each_pair's_order": {"agree": 0, "disagree": 0, "too_close_to_tell": 1}, "mean_difference": 0.145, "mean_absolute_difference_as_percent_of_the_mean_size": 11.2, "mean_absolute_difference_in_changes_between_members_as_percent_of_their_mean_size": null}}}]}